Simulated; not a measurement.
{"formula": "Hf2RuB2", "space_group": "P4/mbm", "property": "orbital make-up of the electronic states", "method": {"name": "r²SCAN, with Löwdin's projections of the states", "program": "our DFT code", "known_error": "In our tests on 61 crystals, our DFT code and VASP agreed within 0.05 eV on a centre and 1 point on a share nine times in ten, but another choice of orbitals often changes a share by 10 to 60% of itself, and typically moves a centre by 0.1 eV, or by 0.3 for an early metal's d and 0.7 for a metal's p."}, "notes": ["Our DFT code projects the states on free atoms' orbitals, made orthogonal by Löwdin's method, and our own script averages over energy, so counts and shares are approximate.", "A shell's centre is the mean energy of the middle 80% of its filled states, over all its element's atoms, and its marks are the means around their 10% and 90% points. Its count includes its share of the bonds, so a formally empty shell has one too.", "Energies are from the Fermi level, and states are counted down to −12 eV, or −17 for Hf 5d and B 2p. A shell may have gaps between its marks, so its centre is a mean and needn't be a level. Weight in a distant band can pull a mark far out, and the centre too.", "Densities of states are of both spins, and are converged to about 5%, except beside narrow peaks and in dips. Those at the Fermi level are averaged over about 0.1 eV, so beside a steep edge they take in its tail.", "The rest of the states lies in shells that aren't named, such as most elements' outer s, or in no orbital, as between the atoms. Most metals' empty p shells aren't projected on, so their neighbours' counts and shares take in part of that weight.", "These states are calculated without spin–orbit coupling, which would split Hf 5d."], "caution": "The crystal's structure or ground state is in some doubt; see the notes after the results.", "values": {"filled_shells": {"Hf 5d": {"electrons_per_atom": 2.9, "centre_eV": -3.2, "lower_mark_eV": -7.3, "upper_mark_eV": -0.9}, "Ru 4d": {"electrons_per_atom": 7.2, "centre_eV": -2.99, "lower_mark_eV": -5.0, "upper_mark_eV": -1.4}, "B 2p": {"electrons_per_atom": 2.6, "centre_eV": -3.4, "lower_mark_eV": -6.8, "upper_mark_eV": -1.3}}, "states_at_the_fermi_level_per_eV_per_atom": 0.27, "mean_states_per_eV_per_atom_in_ranges_from_the_fermi_level": {"−1.5 to 0 eV": 0.33, "−0.3 to 0 eV": 0.25, "0 to 0.3 eV": 0.21, "0 to 1.5 eV": 0.44}, "shares_at_the_fermi_level_percent": {"Hf 5d": 52, "Ru 4d": 29, "B 2p": 14, "the rest": 6}, "states_at_the_fermi_level_per_eV_per_atom_of_its_element": {"Hf 5d": 0.34, "Ru 4d": 0.39, "B 2p": 0.09}}, "structure": {"cell": {"a": 6.113, "c": 3.409}, "sites": [["Hf", "4g", 0.1803, 0.6803, 0], ["Ru", "2b", 0, 0, 0.5], ["B", "4h", 0.3928, 0.8928, 0.5]], "relaxed_in": "r²SCAN", "starting_structure": "a calculated one from the Alexandria database"}, "ground_state": {"method": "r²SCAN", "program": "our DFT code", "energy_above_hull_meV_per_atom": 83, "magnetic_order": "ferromagnetic", "kind_of_order_is_decided_in_this_method": false}, "notes_on_the_results": {"notes": ["Within 1.5 eV of the Fermi level the density of states, per eV and atom and averaged over about 0.1 eV, is highest (0.86) at +1.35 eV. Within 1.5 eV of the Fermi level it is lowest (0.19) at +0.15 eV.", "The remaining notes are on the crystal's structure and ground state.", "The magnetic order is undecided, since the lowest states are too close to rank with confidence. DFT often gives a metal weak moments that the real one lacks, so this one's may not be real."]}, "run_times": {"this_property": ["Our DFT code, r²SCAN single point with density of states (10 atoms, 360 k-points, 2,299-point k-mesh for the density of states, spin-polarised): 33 s on 16 vCPUs (AMD EPYC)."]}}